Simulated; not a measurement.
{"property": "how strain changes a hop's barrier", "host": "wurtzite GaN", "formula": "GaN", "defect": "an interstitial As", "symbol": "As_i", "method": "Plane-wave PAW DFT, in a supercell of 156 sites with one k-point away from Γ, Gaussian smearing of 0.01 eV and no symmetry, at 0 K and without vibrations, dispersion or spin–orbit coupling. The starts are the lowest form and the highest saddle of the lowest path for long-range travel that a search with elastic bands had found in r²SCAN, without strain and with an older build. r²SCAN relaxed the atoms to 0.005 eV/Å without strain, and to 0.01 at each strain of the series. The saddle, to twice those forces, came from a minimum-mode search that tested its curvature and order once but not its ends, and was mostly followed by relaxations across that mode and our own Newton steps along it. HSE06, PBEsol and DD-r²SCAN each moved the atoms again, without strain. Each method has its own lattice and elastic constants, and its cutoff's middle is 570 eV in r²SCAN, 510 eV in HSE06, 510 eV in PBEsol and 570 eV in DD-r²SCAN. DD-r²SCAN is a dielectric-dependent global hybrid on r²SCAN, whose 18.4% of exact exchange is the inverse of r²SCAN's optical permittivity. Each relaxed cell was searched for lower electronic states. A strained one starts from the unstrained structure and magnetic order, so another form may come lower under strain. Dipoles come from the stress less the perfect supercell's, averaged over the defect's own symmetry. Charged formation energies have Kumagai and Oba's correction, with r²SCAN's static permittivity and its slope in the strain. Their dipoles take the band edge's own slope, in place of the program's estimated offset. A barrier is a plain difference of energies.", "known_error": "This kind missed its check against measurements. The main methods missed five measured migration volumes, all small, by 93% of their mean size on average. Only one was in a host with a gap, germanium, where r²SCAN has the right sign but over twice the size. No saddle's anisotropy was checked. A migration volume can depend on the supercell's size, mostly in oxides and Ge. In r²SCAN a larger supercell changed 13 of 77 migration volumes by over 10% and 0.5 Å³, with a median of 19% among those. Ten of them were among the 32 in oxides, and two among the five in Ge.", "definitions": "Strain and stress are positive in tension. The conventional cell's a lies along x and its b in the plane of x and y, and tensors are listed as xx, yy, zz, yz, xz and xy. The elastic dipole is minus the formation energy's slope in the strain, with the atoms' chemical potentials fixed. The relaxation volume is that energy's slope in the pressure, where 1 Å³ is 6.24 meV/GPa. It's the crystal's change of volume at a fixed number of sites. An atom's listed neighbours are only its nearest, and may leave out bonds that are over about a tenth longer. A charged defect's values depend on where its electrons go, and have the Fermi level tied to the valence band's top unless they name the conduction band. Where a strain splits either edge, dipoles and slopes take its mean. The barrier is the saddle's energy over the lowest form's, which needn't lie beside it, and leaves out the defect's formation. The migration dipole is the saddle's less the mean over the lowest form's orientations, and a positive migration volume means that pressure raises the barrier. Under biaxial strain the crystal is a film on the named plane with a free face, and under uniaxial stress a bar along the named direction with free sides, both by linear elasticity. Slopes are for the printed orientation under each equivalent plane or direction. The series takes at each sign the one that lowers the energy most, as if the defect could turn, and does so for the form and the saddle separately, so it gives the easiest copy of this hop, which needn't be enough for long-range travel. The barrier's slopes hold only while a strain splits the lowest form's orientations by less than kT.", "notes": ["Another saddle on the path lay within 0.15 eV of this one, and could become the highest under strain.", "This charge needn't be the stable one at a given Fermi level.", "The series changes the barrier by more than the margin at which the search met another form. No such rival was strained, so at the larger strains this needn't be the barrier to travel.", "Without strain, one such path runs only within one plane, or any equivalent one, and the search found none as low that spreads further.", "PBEsol has no value for the saddle, since an atom moved 0.47 Å from r²SCAN's structure.", "At a biaxial strain of -2% in r²SCAN, the saddle may have changed its form, as an atom moved 0.43 Å."], "host_crystal": {"space_group": "P6_3mc", "a_b_c_Å": {"r²SCAN": [3.184, 3.184, 5.184], "HSE06": [3.185, 3.185, 5.178], "PBEsol": [3.183, 3.183, 5.185], "DD-r²SCAN": [3.171, 3.171, 5.157]}, "volume_per_atom_Å3": {"r²SCAN": 11.38, "HSE06": 11.37, "PBEsol": 11.37, "DD-r²SCAN": 11.23}, "bulk_modulus_GPa": {"r²SCAN": 196, "HSE06": 199, "PBEsol": 189, "DD-r²SCAN": 209}, "elastic_constants_in_r²SCAN_GPa": {"C11": 362, "C12": 133, "C13": 94, "C33": 400, "C44": 98, "C66": 115}, "band_gap_eV": {"r²SCAN": 2.37, "HSE06": 3.22, "PBEsol": 1.89, "DD-r²SCAN": 3.81}, "gap_under_pressure_meV_per_GPa": {"r²SCAN": 35.7, "HSE06": 38.6, "PBEsol": 34.9, "DD-r²SCAN": 37.6}}, "lowest_form": {"charge": 3, "net_spin_μB": 0, "structure_in_r²SCAN": {"point_group_within_0.1_Å": "m", "in_words": "One As lies between the sites, with 1 N at 1.80 Å, 2 N at 1.99 to 2.00 Å and 5 Ga at 2.53 to 2.56 Å. The host's other largest moves are Ga by 0.74 Å, N by 0.39 Å, Ga by 0.37 Å and Ga by 0.37 Å.", "nearest_atoms_Å": ["As 0.00 0.00 0.00", "N 1.25 -0.72 1.09", "N -1.70 -0.75 0.71", "N -0.20 1.85 0.72", "Ga 1.37 -0.78 -1.98", "Ga -0.26 2.07 -1.45", "Ga -1.93 -0.81 -1.46", "Ga -0.29 -1.94 1.63", "Ga 1.54 1.22 1.64"]}, "Bader_charges_and_volumes_in_r²SCAN": "As +1.26 e and 11.2 Å³; the perfect host's Ga +1.67 e and 9.2 Å³; the perfect host's N -1.67 e and 13.6 Å³", "elastic_dipole_eV": {"r²SCAN": [25.5, 27.8, 31.8, -0.5, 0.9, 2.0], "HSE06": [24.3, 26.6, 31.9, -0.5, 0.9, 2.0], "PBEsol": [25.8, 27.7, 27.4, -0.4, 0.6, 1.6], "DD-r²SCAN": [25.0, 27.5, 33.3, -0.6, 1.0, 2.1]}, "relaxation_volume_Å3": {"r²SCAN": 23.2, "HSE06": 22.2, "PBEsol": 22.9, "DD-r²SCAN": 21.9}, "relaxation_volume_with_the_Fermi_level_at_the_conduction_band_Å3": {"r²SCAN": 40.3, "HSE06": 40.8, "PBEsol": 39.7, "DD-r²SCAN": 40.0}}, "saddle": {"charge": 3, "net_spin_μB": 0, "structure_in_r²SCAN": {"point_group_within_0.1_Å": "1", "in_words": "One As has 2 N at 1.77 to 1.81 Å and 1 Ga at 2.32 Å, and lies 0.84 Å from a site of Ga, which in the perfect crystal has 4 neighbours at a mean 1.95 Å. One Ga lies between the sites, with 2 N at 1.86 Å, 1 N at 2.06 Å, 1 As at 2.32 Å and 2 Ga at 2.47 to 2.51 Å. The host's other largest moves are N by 0.59 Å and Ga by 0.47 Å.", "nearest_atoms_Å": ["Ga -0.74 -0.30 -0.84", "As 0.74 0.30 0.84", "N 0.16 0.46 2.51", "N 1.78 1.40 -0.16", "N -0.06 -2.02 -0.60", "N -1.68 1.24 -0.39", "N -0.01 0.23 -2.69", "Ga 0.09 -1.88 -2.54", "Ga -1.70 1.37 -2.44"]}, "Bader_charges_and_volumes_in_r²SCAN": "As +1.18 e and 13.9 Å³; Ga +1.49 e and 9.0 Å³", "elastic_dipole_eV": {"r²SCAN": [30.5, 36.4, 20.0, 7.3, 5.3, 3.7], "HSE06": [29.3, 35.6, 19.6, 7.6, 5.2, 3.7], "DD-r²SCAN": [30.5, 36.9, 20.3, 7.8, 5.3, 3.9]}, "relaxation_volume_Å3": {"r²SCAN": 23.7, "HSE06": 22.7, "DD-r²SCAN": 22.4}, "relaxation_volume_with_the_Fermi_level_at_the_conduction_band_Å3": {"r²SCAN": 40.8, "HSE06": 41.2, "DD-r²SCAN": 40.5}}, "hop": {"largest_moves_between_its_ends": "As by (-1.0, 0.9, -0.9) Å and Ga by (-1.2, -0.9, -0.4) Å", "barrier_eV": {"r²SCAN": 0.98, "HSE06": 1.18, "DD-r²SCAN": 1.14}, "migration_dipole_eV": {"r²SCAN": [3.9, 9.8, -11.9, 7.3, 5.3, 3.7], "HSE06": [3.8, 10.2, -12.3, 7.6, 5.2, 3.7], "DD-r²SCAN": [4.2, 10.6, -13.1, 7.8, 5.3, 3.9]}, "migration_volume_Å3": {"r²SCAN": 0.5, "HSE06": 0.4, "DD-r²SCAN": 0.4}, "slopes_of_the_barrier": {"meV_per_%_of_biaxial_strain": {"(0 0 1)": {"r²SCAN": -193, "HSE06": -199, "DD-r²SCAN": -212}}, "meV_per_%_of_strain_under_uniaxial_stress": {"[1 0 0]": {"r²SCAN": -26, "HSE06": -26, "DD-r²SCAN": -29}, "[1 1 0]": {"r²SCAN": -127, "HSE06": -131, "DD-r²SCAN": -138}, "[0 1 0]": {"r²SCAN": -42, "HSE06": -47, "DD-r²SCAN": -48}}}, "classical_rates_with_an_assumed_prefactor_of_1e13_per_s": {"at_400_°C": {"log10_of_hops_per_s": {"r²SCAN": 5.6, "HSE06": 4.2, "DD-r²SCAN": 4.5}, "factor_at_1_GPa_of_pressure": {"r²SCAN": 0.95, "HSE06": 0.95, "DD-r²SCAN": 0.96}, "range_of_the_methods_in_decades": 1.4}, "at_1000_°C": {"log10_of_hops_per_s": {"r²SCAN": 9.1, "HSE06": 8.3, "DD-r²SCAN": 8.5}, "factor_at_1_GPa_of_pressure": {"r²SCAN": 0.97, "HSE06": 0.98, "DD-r²SCAN": 0.98}, "range_of_the_methods_in_decades": 0.8}}}, "agreement_of_the_methods": "Each of the defect's volumes and slopes has 3 to 4 methods. Of the 8 that aren't close to zero, they agree on every sign, and their range is a median 6% of the largest size.", "series_in_r²SCAN": {"hydrostatic_pressure": {"volume_change_%": [-1.5, 0.0, 1.5], "pressure_GPa": [3.05, 0.0, -2.84], "lowest_form": {"mean_distance_from_As_to_its_3_nearest_N_Å": [1.929, 1.929, 1.93]}, "saddle": {"mean_distance_from_As_to_its_2_nearest_N_Å": [1.789, 1.792, 1.794]}, "barrier_eV": [0.99, 0.983, 0.972]}, "biaxial_strain_on_(0 0 1)": {"strain_%": [-2.0, -1.0, 0.0, 1.0, 2.0], "stress_GPa": [-9.67, -4.67, 0.0, 4.32, 8.31], "volume_change_per_unit_strain": 1.53, "lowest_form": {"mean_distance_from_As_to_its_3_nearest_N_Å": [1.894, 1.91, 1.929, 1.953, 1.993]}, "saddle": {"mean_distance_from_As_to_its_2_nearest_N_Å": [1.805, 1.794, 1.792, 1.791, 1.791]}, "barrier_eV": [1.344, 1.175, 0.983, 0.791, 0.603]}, "uniaxial_stress_along_[1 0 0]_unless_another_is_named": {"strain_%": [-1.0, 0.0, 1.0], "stress_GPa": [-3.1, 0.0, 2.98], "volume_change_per_unit_strain": 0.52, "lowest_form": {"direction": ["[1 0 0]", null, "[1 1 0]"], "mean_distance_from_As_to_its_3_nearest_N_Å": [1.923, 1.929, 1.937]}, "saddle": {"direction": ["[1 0 0]", null, "[1 1 0]"], "mean_distance_from_As_to_its_2_nearest_N_Å": [1.794, 1.792, 1.79]}, "barrier_eV": [1.021, 0.983, 0.882]}}, "run_times": ["r²SCAN relaxation and search for lower states of the perfect supercell, in the DFT code (156 atoms): 181 s on 8 vCPUs (AMD EPYC).", "r²SCAN relaxation and search for lower states, in the DFT code (157 atoms): 237 s on 8 vCPUs (AMD EPYC).", "r²SCAN relaxations and searches for lower states under strain of the perfect supercell, in the DFT code, 4 runs (156 atoms): 207 to 513 s each on 8 vCPUs (AMD EPYC).", "r²SCAN relaxations and searches for lower states under strain, in the DFT code (157 atoms): 1,540 s on 8 vCPUs (AMD EPYC).", "r²SCAN saddle search and search for lower states, in the DFT code (157 atoms): 1,332 s on 8 vCPUs (AMD EPYC).", "r²SCAN saddle searches and searches for lower states under strain, in the DFT code (157 atoms): 4,032 s on 8 vCPUs (AMD EPYC).", "HSE06 relaxation and search for lower states of the perfect supercell, in the DFT code (156 atoms): 30 s on one H200.", "HSE06 relaxation and search for lower states, in the DFT code (157 atoms): 37 s on one H200.", "HSE06 saddle search and search for lower states, in the DFT code (157 atoms): 42 s on one H200.", "PBEsol relaxation and search for lower states of the perfect supercell, in the DFT code (156 atoms): 77 s on 8 vCPUs (AMD EPYC).", "PBEsol relaxation and search for lower states, in the DFT code (157 atoms): 168 s on 8 vCPUs (AMD EPYC).", "PBEsol saddle search and search for lower states, in the DFT code (157 atoms): 937 s on 8 vCPUs (AMD EPYC).", "DD-r²SCAN relaxation and search for lower states of the perfect supercell, in the DFT code (156 atoms): 40 s on one H200.", "DD-r²SCAN relaxation and search for lower states, in the DFT code (157 atoms): 42 s on one H200.", "DD-r²SCAN saddle search and search for lower states, in the DFT code (157 atoms): 77 s on one H200."]}